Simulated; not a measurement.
{"formula": "La2Ag2O2TeSe", "space_group": "P4mm", "property": "dielectric response", "method": {"name": "r²SCAN perturbation theory, at 0 K", "program": "dft"}, "notes": ["The indices and the reflectance, at normal incidence, hold well below the gap and above the vibrations, and the polarisability is by Clausius and Mossotti's relation. A single permittivity is a mean over directions, and the single index and the reflectance follow from the mean electronic permittivity. The principal indices are listed lowest first, and the birefringence is their spread.", "Tensors have x along a and y in the plane of a and b, and a Born tensor is that of the atom at its site's listed position, with a row for each direction of the field. An element's sites are numbered in the structure's order.", "The listed frequencies are harmonic, at Γ and transverse, with each degenerate set given once. Stability away from Γ wasn't calculated.", "The static permittivity is for a cell that keeps its shape, so it leaves out any part from a piezoelectric strain.", "The values leave out spin–orbit coupling.", "The remaining notes are on the crystal's structure and ground state.", "r²SCAN puts Cu's and Ag's filled d levels too high, so such a compound's gap is typically 0.6 to 1.1 eV too narrow, and can close.", "With spin–orbit coupling a gap in r²SCAN is usually too narrow, so it needn't be nearer the real one than the gap without."], "caution": "Some of these results are doubtful; see the notes after them.", "values": {"static_permittivity": 20.8, "electronic_permittivity": 7.1, "ionic_permittivity": 13.6, "refractive_index": 2.67, "principal_refractive_indices": [2.62, 2.687, 2.687], "birefringence": 0.068, "reflectance_below_the_gap": 0.206, "electronic_polarisability_Å3_per_formula_unit": 27.2, "static_permittivity_tensor": [[22.8, 0, 0], [0, 22.8, 0], [0, 0, 16.6]], "electronic_permittivity_tensor": [[7.22, 0, 0], [0, 7.22, 0], [0, 0, 6.86]], "born_charges_e": [{"site": "Ag", "mean": 1.04, "tensor": [[1.04, 0, 0], [0, 1.18, 0], [0, 0, 0.89]]}, {"site": "La1", "mean": 4.8, "tensor": [[4.73, 0, 0], [0, 4.73, 0], [0, 0, 4.95]]}, {"site": "La2", "mean": 4.7, "tensor": [[4.63, 0, 0], [0, 4.63, 0], [0, 0, 4.83]]}, {"site": "O", "mean": -3.41, "tensor": [[-3.19, 0, 0], [0, -3.31, 0], [0, 0, -3.73]]}, {"site": "Te", "mean": -2.22, "tensor": [[-2.37, 0, 0], [0, -2.37, 0], [0, 0, -1.92]]}, {"site": "Se", "mean": -2.54, "tensor": [[-2.72, 0, 0], [0, -2.72, 0], [0, 0, -2.18]]}], "infrared_active_frequencies_cm-1": [44, 74, 79, 88, 115, 125, 128, 146, 183, 277, 399, 421], "permittivity_that_each_adds": [0.14, 0.28, 0.73, 5.94, 0.11, 0.1, 1.01, 0.45, 0.02, 3.82, 0.01, 1.02], "other_optical_frequencies_cm-1": [69, 298], "highest_polar_longitudinal_frequency_cm-1": 510}, "structure": {"cell": {"a": 4.183, "c": 9.701}, "sites": [["Ag", "2c", 0.5, 0, 0], ["La", "1a", 0, 0, 0.3555], ["La", "1b", 0.5, 0.5, 0.5995], ["O", "2c", 0.5, 0, 0.4788], ["Te", "1a", 0, 0, 0.7943], ["Se", "1b", 0.5, 0.5, 0.1888]], "relaxed_in": "r²SCAN", "starting_structure": "a calculated one from the Open Quantum Materials Database"}, "ground_state": {"method": "r²SCAN", "program": "dft", "energy_above_hull_meV_per_atom": 3, "magnetic_order": "none"}, "notes_on_the_results": {"notes": ["The k-mesh may be coarse for the vibrations. It wasn't refined further, since a small error in their forces would change the static permittivity by under 4%.", "Of the 13.6 that the ions add to the mean permittivity, 5.94 comes from the vibration at 88 cm⁻¹ (kinetic energy 46% Se, 22% Te, 18% La and 14% Ag) and 3.82 from that at 277 cm⁻¹ (91% O). The lowest vibration that adds 0.1 or more is at 44 cm⁻¹ (63% Ag and 33% La), and adds 0.14. The polar vibrations' mean frequency, weighted by what each adds and taken over inverse squares, is 108 cm⁻¹.", "The lowest optical vibration's kinetic energy is 63% Ag and 33% La, and the highest one's 91% O."], "on_the_method": {"known_error": "In our tests against measurements, in r²SCAN, electronic permittivities over 5, in transition metals' compounds, were typically 16% too high (12 crystals), and static ones from 20 to 40 were 16% off (20, mostly measured at room temperature)."}}, "run_times": {"this_property": ["r²SCAN DFPT Γ-point phonons, permittivity and Born charges with their ground state (8 atoms, 100 k-points, further k-points of its own for the field's response): 39 s on 16 vCPUs (AMD EPYC)."]}}